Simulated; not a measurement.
{"formula": "Ba3MnGe2O8", "space_group": "P-3m1", "property": "Bader charges", "method": {"name": "r²SCAN+U (U = 1.7 eV on Mn), with Bader's analysis of the density", "program": "our DFT code", "known_error": "In our tests on over 100 crystals, our DFT code's and VASP's mean charges of an element differed by 0.01 e in the median, and by about 0.3 e at most, in perchlorates, where our DFT code's match a calculation with all the electrons."}, "notes": ["Sites are numbered by element in the order of the structure's list, and are given only where an element's atoms differ by 0.05 e or more.", "A Bader charge is not an oxidation state: in a salt it's usually smaller, and in an alloy it also counts how the atoms share the space.", "Our own script averages the atoms' charges, and gives any maximum of the density on a bond between two like atoms of a non-metal or metalloid to those atoms.", "The remaining notes are on the crystal's structure and ground state.", "In our tests on oxides of divalent Mn or Ni, the gap in r²SCAN with a U was mostly too narrow, by up to 1.8 eV.", "r²SCAN+U can choose the wrong magnetic order, or give one to a crystal that really has none."], "structure": {"cell": {"a": 5.784, "c": 7.429}, "sites": [["Ba", "1a", 0, 0, 0], ["Ba", "2d", "1/3", "2/3", 0.3419], ["Mn", "1b", 0, 0, 0.5], ["Ge", "2d", "1/3", "2/3", 0.779], ["O", "2d", "1/3", "2/3", 0.0103], ["O", "6i", 0.1707, 0.8293, 0.6846]], "relaxed_in": "r²SCAN+U (U = 1.7 eV on Mn)", "starting_structure": "a calculated one from the Alexandria database"}, "values": {"mean_charges_e": {"Ba": 1.6, "Mn": 1.58, "Ge": 2.37, "O": -1.39}, "charges_of_unlike_sites_e": {"Ba1": 1.65, "Ba2": 1.58}, "mean_basin_volumes_Å3": {"Ba": 23.2, "Mn": 9.7, "Ge": 7.8, "O": 15.0}}, "ground_state": {"method": "r²SCAN+U", "program": "our DFT code", "energy_above_hull_meV_per_atom": 4, "magnetic_order": "antiferromagnetic"}, "run_times": {"this_property": ["Our DFT code, r²SCAN+U single point with Bader charges (28 atoms, 144 k-points, spin-polarised): 72 s on 16 vCPUs (AMD EPYC)."]}}